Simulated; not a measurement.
{"formula": "LaMg14Ni", "space_group": "Amm2", "property": "relaxed structure and formation energy", "method": {"name": "r²SCAN", "program": "dft", "known_error": "On alloys and other crystals with few anions or none in our tests, it missed measured formation enthalpies by 0.05 eV per atom and volumes by 1.5% on average. Its competing phases and elements may have used any of our builds. Put on one zero, their energies agreed within 0.13 meV per atom in nine of ten, but about one magnetic run in fifty ended in another state."}, "notes": ["A learned potential took the relaxation's first steps, and DFT finished it. No distortion of lower symmetry was looked for, except any that an order of spins or orbitals brings, so the crystal may be unstable against one.", "The hull is built from a list of measured and predicted phases of these elements, in the same method. Most of those were relaxed by a learned potential and then loosely by DFT, which in a few left the potential's cell as it was.", "In our tests the cohesive energies of 22 transition metals missed by 0.4 eV per atom on average, and a compound carries its elements' errors in proportion.", "The states at the Fermi level are averaged over about 0.1 eV.", "A label such as Mg1 counts that element's sites, in the structure's order.", "The formation energy is relative to double hcp La, hcp Mg and ferromagnetic fcc Ni.", "The relaxed crystal is itself among the listed phases, one from the Materials Project."], "caution": "Some of these results are doubtful; see the notes after them.", "structure": {"cell": {"a": 10.229, "b": 6.081, "c": 11.806}, "sites": [["La", "2a", 0, 0, 0], ["Mg", "2b", 0.5, 0, 0.0257], ["Mg", "2b", 0.5, 0, 0.5164], ["Mg", "4c", 0.2019, 0, 0.3887], ["Mg", "4c", 0.268, 0, 0.8589], ["Mg", "4d", 0, 0.2374, 0.7464], ["Mg", "4e", 0.5, 0.2448, 0.2703], ["Mg", "8f", 0.2515, 0.2464, 0.6178], ["Ni", "2a", 0, 0, 0.5523]], "relaxed_in": "r²SCAN", "before_relaxation": {"source": "a calculated one from the Alexandria database", "space_group": "Amm2", "cell": {"a": 10.25, "b": 6.122, "c": 11.822}, "sites": [["La", "2a", 0, 0, 0], ["Mg", "2b", 0.5, 0, 0.0258], ["Mg", "2b", 0.5, 0, 0.5177], ["Mg", "4c", 0.2012, 0, 0.3887], ["Mg", "4c", 0.2669, 0, 0.8573], ["Mg", "4d", 0, 0.2377, 0.7462], ["Mg", "4e", 0.5, 0.2443, 0.2711], ["Mg", "8f", 0.2522, 0.2474, 0.6168], ["Ni", "2a", 0, 0, 0.5518]]}}, "values": {"formation_energy_eV_per_atom": 0.039, "energy_above_hull_meV_per_atom": 118, "cohesive_energy_eV_per_atom": 1.99, "band_gap_eV": 0.0, "states_at_fermi_level_per_eV_per_atom": 0.45, "unenhanced_sommerfeld_coefficient_mJ_per_K2_per_mol_of_atoms": 1.06, "density_g_per_cm3": 2.43, "volume_Å3_per_atom": 22.95, "magnetic_order": "none", "dimensions_of_bonding": 3, "is_polar": true, "nearest_neighbours_Å": {"Mg–Ni": 2.71, "Mg–Mg": 2.89, "La–Ni": 3.1}, "neighbours": {"La": "2 Ni at 3.10 Å and 10 Mg (2 at 3.21, 4 at 3.31 and 4 at 3.32 Å) [anticuboctahedron]", "Mg1": "12 Mg at 3.04 to 3.39 Å [anticuboctahedron]", "Mg2 and Mg6": "12 Mg at 2.98 to 3.67 Å [anticuboctahedron]", "Mg3": "1 Ni at 2.83 Å and 11 Mg at 3.11 to 3.67 Å", "Mg4": "11 Mg at 3.02 to 3.43 Å and 1 La at 3.21 Å [distorted anticuboctahedron]", "Mg5": "1 Ni at 2.71 Å, 8 Mg at 2.89 to 3.37 Å and 2 La at 3.32 Å", "Mg7": "10 Mg at 2.99 to 3.59 Å, 1 Ni at 3.08 Å and 1 La at 3.31 Å [distorted anticuboctahedron]", "Ni": "8 Mg (2 at 2.71, 2 at 2.83 and 4 at 3.08 Å) and 2 La at 3.10 Å"}, "lowest_mixture_of_other_formulas": [{"formula": "LaMg12", "space_group": "I4/mmm", "share_of_atoms": 0.812, "formation_energy_eV_per_atom": -0.069, "structure_is_from": "the Materials Project"}, {"formula": "Mg2Ni", "space_group": "P6_222", "share_of_atoms": 0.188, "formation_energy_eV_per_atom": -0.123, "structure_is_from": "the Materials Project"}], "energy_above_that_mixture_meV_per_atom": 118}, "notes_on_the_results": {"notes": ["Learned potentials relaxed some other structures of this formula and put them higher, and DFT didn't calculate them, so one may still be lower. The nearest is in space group P-6m2, and is estimated to lie about 30 meV per atom higher.", "No moments survive from a start with parallel spins."]}, "run_times": {"relaxation_and_ground_state": ["The learned potential PET-OMat, first guess at the structure, which DFT may not use (16 atoms): 7 s on 4 vCPUs (AMD EPYC).", "r²SCAN single point, 2 runs (16 atoms): 36 s (108 k-points, light settings) and 49 s (32 k-points, spin-polarised) on 4 vCPUs (Intel Xeon).", "r²SCAN single point, 2 runs (16 atoms): 20 s (108 k-points, spin-polarised, light settings) and 52 s (648 k-points) on 16 vCPUs (Intel Xeon).", "r²SCAN relaxation (16 atoms, 96 k-points, 5 steps): 47 s on 16 vCPUs (Intel Xeon).", "r²SCAN single point with band energies (16 atoms, 120 k-points, bands at 134 k-points): 39 s on 16 vCPUs (Intel Xeon).", "Together these used 48 vCPU-minutes."]}}